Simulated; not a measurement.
{"formula": "CuFe2O4", "space_group": "Imma", "property": "relaxed structure and ground state", "method": {"name": "r²SCAN0", "program": "dft", "in_general": "The crystal is relaxed with density functional theory in a plane-wave PAW code, using r²SCAN0, a hybrid of r²SCAN with a quarter of exact exchange, with spin. DFT starts from a learned potential's guess (PET-MAD or PET-OMat) where that lies near the starting structure, and from the starting structure too where the guess goes far. A few collinear magnetic orders are tried wherever a moment survives, and the relaxation keeps the starting symmetry unless such an order lowers it. All this is at 0 K, for perfectly ordered crystals, without zero-point energy, spin–orbit coupling, a Hubbard U or long-range dispersion forces. Here r²SCAN relaxes each crystal first and searches its magnetic orders. r²SCAN0 then relaxes it again on a coarser k-mesh, and its energy is corrected to the usual mesh by the change that r²SCAN shows between the two. In HSE06, where we tested it, that leaves an error of about 2 meV per atom in an insulator, and up to 20 in a metal. Where both functionals give a crystal no moments and a gap of over 0.15 eV, and r²SCAN shows that the coarser mesh displaces its structure, that is corrected in the same way.", "caveats": ["CuFe₂O₄ is a mostly inverse spinel, cubic when quenched and tetragonal when cooled slowly, with Cu and Fe mixed on the octahedral sites. This is an ordered model of the wholly inverse one, in Imma."]}, "values": {"volume_Å3_per_atom": 10.39, "density_g_per_cm3": 5.46, "formation_energy_eV_per_atom": -1.727, "band_gap_eV": 3.96, "least_direct_gap_eV": 3.96, "magnetic_order": "ferrimagnetic", "net_spin_moment_μB_per_formula_unit": 1.0, "largest_atomic_spin_moment_μB": 4.07}, "structure": {"cell": {"a": 5.794, "b": 5.743, "c": 8.741}, "sites": [["Cu", "4a", 0, 0, 0], ["Fe", "4c", 0.25, 0.25, 0.25], ["Fe", "4e", 0, 0.25, 0.6103], ["O", "8h", 0, 0.014, 0.2653], ["O", "8i", 0.232, 0.25, 0.0152]], "relaxed_in": "r²SCAN0", "starting_structure": "a guess, made by putting its elements into the structure of NiFe2O4 from the Materials Project", "before_relaxation": {"space_group": "Imma", "cell": {"a": 5.936, "b": 5.939, "c": 8.341}, "sites": [["Cu", "4a", 0, 0, 0], ["Fe", "4c", 0.25, 0.25, 0.25], ["Fe", "4e", 0, 0.25, 0.6225], ["O", "8h", 0, 0.0135, 0.2477], ["O", "8i", 0.2404, 0.25, 0.0084]]}}, "notes_on_the_results": {"notes": ["Relaxed CuFe₂O₄: space group Imma, 14 atoms in the primitive cell, 10.39 Å³ per atom, 5.46 g/cm³", "Neighbours: Cu has 6 O (4 at 1.97 and 2 at 2.32 Å) [CuO₆ octahedron, uneven bonds, angles 85 to 95°]. Fe1 has 6 O (4 at 1.99 and 2 at 2.05 Å) [FeO₆ octahedron, angles 86 to 94°]. Fe2 has 4 O (2 at 1.87 and 2 at 1.90 Å) [FeO₄ tetrahedron]. O1 has 3 Fe (1 at 1.87 and 2 at 1.99 Å) and 1 Cu at 2.32 Å. O2 has 2 Fe at 1.90 and 2.05 Å and 2 Cu at 1.97 Å. The shortest Cu–Cu distance is 2.87 Å, Fe–Fe 2.90 Å and Cu–Fe 2.99 Å.", "Formation energy: −1.727 eV per atom, from fcc Cu (space group Fm-3m), ferromagnetic bcc Fe (space group Im-3m) and O₂ molecules.", "Magnetism: ferrimagnetic, with a net moment of 1.00 μB per formula unit (μ₀M = 0.160 T). Spins are parallel out to 2.99 Å, and opposed in all of the Cu–Fe2 pairs at 3.37 Å and in all of the Fe1–Fe2 pairs at 3.44 Å. The moments within atomic spheres, whose radii are about 0.4 of each atom's shortest bond and so grow with it, are Cu 0.77, Fe1 4.07, Fe2 −3.87, O1 0.05, O2 0.06 μB. r²SCAN searched the magnetic orders from 29 collinear starts, and its best with opposed spins was then relaxed in r²SCAN0, as were parallel spins. In r²SCAN0 it lies 116 meV per Cu or Fe atom below them. In r²SCAN itself, the best order with opposed spins lies 213 meV per Cu or Fe atom below parallel spins.", "r²SCAN had relaxed the crystal to 10.46 Å³ per atom.", "Band gap (r²SCAN0): 3.96 eV, direct, at Γ. Both edges belong to the minority spin. On this structure r²SCAN's gap is 0.53 eV, from a point near k = (0.33, 0, 0) to Γ, and its least direct gap within one spin is 0.57 eV. Here k is in the reciprocal axes of the conventional cell."]}, "run_times": {"this_calculation": ["The learned potential PET-OMat, first guess at the structure, which DFT may not use (14 atoms): 7 s on 4 vCPUs (AMD EPYC).", "r²SCAN single point, 24 runs: from 4 s (14 atoms, 72 k-points, light settings) to 54 s (14 atoms, 72 k-points, spin-polarised, light settings) on 4 vCPUs, summing to 6.3 min.", "r²SCAN single point, 14 runs (spin-polarised): from 6 s (14 atoms, 300 k-points) to 34 s (28 atoms, 54 k-points, light settings) on 16 vCPUs, summing to 3.2 min.", "r²SCAN relaxation (14 atoms, 5×5×5 k-mesh, spin-polarised, 7 steps): 47 s on 16 vCPUs (AMD EPYC).", "r²SCAN single point (14 atoms, 72 k-points, spin-polarised, light settings): 10 s on 4 vCPUs (AMD EPYC).", "r²SCAN relaxation (14 atoms, 5×5×5 k-mesh, spin-polarised, 6 steps): 10 s on 16 vCPUs (Intel Xeon).", "r²SCAN0 single point, 3 runs (14 atoms, 48 k-points, spin-polarised): 13 to 37 s each on 16 vCPUs (AMD EPYC), summing to 73 s.", "PBEsol+U single point, 4 runs (14 atoms, 16 k-points, spin-polarised): 4 to 5 s each on 4 vCPUs (AMD EPYC), summing to 17 s.", "PBEsol+U search for the lowest filling of the orbitals, 2 runs (14 atoms, 16 k-points, spin-polarised, light settings): 6 to 12 s each on 4 vCPUs (Intel Xeon).", "r²SCAN0 single point, 2 runs (14 atoms, 48 k-points, spin-polarised): 2.0 to 2.1 min each on 16 vCPUs (AMD EPYC).", "r²SCAN0 relaxation, 2 runs (14 atoms, 48 k-points, spin-polarised, 6 steps): 87 s to 2.3 min each on 16 vCPUs.", "r²SCAN single point with band energies, 2 runs (14 atoms, 300 k-points, spin-polarised): 8 s (bands at 27 k-points) and 31 s (bands at 143 k-points) on 16 vCPUs.", "r²SCAN0 single point with band energies (14 atoms, 48 k-points, bands at 3 k-points, spin-polarised): 27 s on 16 vCPUs (AMD EPYC).", "Together these used 4.3 vCPU-hours."]}}